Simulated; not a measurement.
{"material": "amorphous SiO₂/largely crystalline HfO₂ with an oxide layer of 75% Sr and 25% Li", "family": "dipole layers between amorphous silica and largely crystalline hafnia", "design": {"dopant": "Sr", "codopant": "Li", "share": 25}, "added_cations_1e14_per_cm2": {"Li": 1.81, "Sr": 5.44}, "method": "Learned potentials made this structure. NEP89 quenched the two films, and PET-MAD relaxed them, and then, with every mass set to 25 u, melted the middle of the stack at 5000 K, held it at 3200 K for 4.5 ps, cooled it to 1400 K in 9 ps and then to 100 K, and relaxed it. r²SCAN at 500 eV (PAW, Γ point, dipole correction) then relaxed it for up to 12 steps, towards 0.12 eV/Å. Atoms tagged 0 stayed where the potentials put them, and those tagged 2 moved as one body. The undoped stacks' and crystalline oxides' values were calculated beforehand in the DFT code, with the same PAW files. A threshold shift is the vacuum step of a blank, which is the same stack with a layer of HfO₂, less this stack's.", "check_against_measurements": "This method missed its check: for six elements, differences between mean shifts were 0.32 V off, where 0.25 was allowed and predicting no change gives 0.44. That supports a large change's direction, and not its size. The other quantities are unchecked. No measured shift was compared for Li. Measured with Sr alone, in other stacks: the most negative of five caps of unknown dose (Kirsch et al., Applied Physics Letters, 2008), whose shifts were 0.25 to 0.6 V in size (Sivasubramani et al., VLSI Symposium 2007).", "limits": "There is no silicon channel, gate metal or fixed charge, and the layer was put at the interface by hand. The potentials have no explicit long-range electrostatics. PET-MAD's energies favour large dipoles more than r²SCAN's do, so it probably exaggerates differences between layers. The slab's free faces can set its gap. The melt's height is fixed by an assumed volume for each oxide, which the added thickness mostly repeats.", "note": "This is one small glass. Its step scatters from glass to glass by 0.6 to 1.2 V, depending on the layer, so only the mean of many is a prediction. A state's shares are as the DFT code divides it among the atoms, and another division would give other shares.", "zero_of_the_shifts": "The blank only adds HfO₂ to HfO₂, which should shift nothing, yet its vacuum step lies 0.26 ± 0.05 V from that of the stack with no layer, for an unknown cause. So the zero of these shifts is unsure by about that much, and those from the blank were mostly more negative than the measured ones.", "threshold_shift_of_all_cells_V": {"mean": -1.219, "standard_error": 0.075, "cells": 128, "mean_from_the_stack_with_no_layer": -0.954}, "r2SCAN": {"vacuum_step_hafnia_less_silica_eV": 1.067, "slab_gap_eV": 3.081, "highest_filled_state_shares": {"O": 0.95, "Si": 0.0, "Hf": 0.05, "Sr": 0.0, "Li": 0.0}, "lowest_empty_state_shares": {"O": 0.65, "Si": 0.22, "Hf": 0.0, "Sr": 0.02, "Li": 0.11}, "threshold_shift_V": -2.213, "largest_force_left_eV_per_angstrom": 0.066, "dopants": {"Li": {"effective_coordination_number": 1.53, "oxygen_bond_angstrom": 1.792, "share_of_its_oxygens_on_Si": 1.0, "share_of_its_oxygens_on_Hf": 0.0}, "Sr": {"effective_coordination_number": 4.86, "oxygen_bond_angstrom": 2.533, "share_of_its_oxygens_on_Si": 0.61, "share_of_its_oxygens_on_Hf": 0.65}}, "Si_O_Si_bridges": 41, "oxygens_on_one_Si": 14, "O_O_bonds": 0}, "structure_from_the_learned_potentials": {"cell_angstrom": [10.5, 10.5, 29.0], "elements": "O O O O O O O O O Si O O Si Si O Si Si Si O O O O O O O Si O O O O O Si O O O O O O O O O O Si Si Si O Si O O O Si O O O Si Si O O Si Si Si O Si O Si Si O O Si O Si Si O Hf O O Hf Hf Hf O O Hf Hf O O O O Hf O O O O Hf Hf Hf Hf Hf O O O O Hf Hf O O O Hf O Hf O O O Hf Hf O O Hf O O Hf O Hf O O O Hf Hf O O O O O O Hf O O O O O O O O O O O Sr Sr Sr O Sr O Li O O Sr O Li Sr O", "tags": "011011101101010001010010001001110010000111001101111111010001000001001111211122121221111211221111112221122222122211212222221212211111221222121111111111111111111", "positions_angstrom": [[2.528, 2.356, 8.009], [2.743, 8.308, 11.057], [9.004, 10.207, 11.014], [9.384, 2.866, 5.736], [4.397, 2.069, 10.611], [10.396, 1.278, 12.612], [8.86, 0.39, 17.853], [5.701, 1.542, 8.394], [5.134, 2.066, 13.084], [1.585, 7.493, 10.278], [9.777, 0.232, 6.006], [1.49, 6.055, 10.986], [1.121, 2.605, 8.783], [9.075, 0.25, 12.584], [4.651, 5.591, 5.467], [5.046, 5.304, 8.621], [5.757, 1.38, 6.782], [9.212, 8.962, 9.936], [10.267, 6.33, 7.822], [7.7, 0.975, 13.04], [6.161, 8.542, 8.124], [0.676, 4.146, 8.627], [3.542, 3.547, 15.763], [8.3, 8.687, 6.455], [2.06, 7.514, 8.607], [2.782, 2.344, 6.391], [3.474, 10.149, 9.357], [6.246, 7.569, 5.681], [6.214, 5.723, 7.589], [8.781, 7.246, 15.174], [0.092, 8.194, 10.308], [1.247, 5.378, 12.512], [2.756, 3.814, 5.703], [6.211, 10.37, 6.307], [7.143, 2.198, 10.476], [10.495, 1.789, 7.942], [9.468, 9.701, 8.461], [2.093, 6.323, 6.298], [4.251, 1.66, 6.168], [5.429, 8.848, 10.706], [1.028, 2.013, 10.289], [7.844, 8.018, 10.02], [6.706, 8.83, 6.627], [8.045, 3.649, 6.323], [3.883, 9.447, 10.686], [3.755, 0.455, 15.745], [3.29, 5.213, 6.285], [10.338, 9.256, 15.988], [2.498, 1.893, 12.53], [5.296, 6.573, 9.67], [4.022, 1.498, 12.044], [5.485, 4.018, 9.448], [4.008, 10.36, 12.085], [10.458, 5.987, 13.264], [1.117, 7.121, 7.336], [6.729, 2.186, 13.604], [1.428, 1.684, 5.742], [7.371, 4.934, 5.495], [9.78, 4.975, 8.588], [1.035, 2.269, 11.896], [6.162, 5.963, 5.984], [6.855, 2.518, 6.346], [9.676, 9.382, 6.89], [8.59, 4.231, 7.763], [10.389, 1.69, 6.31], [6.211, 7.948, 9.618], [3.717, 4.89, 7.815], [0.492, 8.458, 6.645], [2.173, 3.651, 16.732], [9.22, 5.252, 10.027], [5.769, 2.442, 9.761], [8.974, 8.866, 15.159], [3.614, 9.162, 23.533], [3.641, 9.28, 17.263], [8.56, 8.417, 18.494], [0.472, 7.576, 18.46], [1.865, 2.761, 23.103], [1.865, 8.01, 23.101], [1.743, 1.348, 19.32], [7.116, 6.721, 23.47], [6.762, 4.823, 15.924], [3.614, 5.346, 22.003], [5.365, 8.009, 23.102], [6.415, 1.919, 15.189], [3.659, 0.718, 19.863], [3.632, 5.492, 19.905], [8.368, 3.058, 17.626], [0.118, 0.096, 22.002], [5.39, 0.551, 17.752], [7.111, 0.448, 19.756], [0.112, 3.912, 23.527], [5.364, 9.476, 21.714], [1.907, 6.237, 19.145], [5.138, 6.937, 19.401], [5.51, 1.699, 19.486], [6.94, 4.396, 18.147], [7.007, 9.704, 17.937], [5.884, 6.983, 14.396], [0.116, 6.722, 23.469], [3.616, 1.472, 23.476], [1.865, 4.225, 21.711], [6.841, 6.82, 16.076], [4.801, 2.031, 16.362], [8.867, 9.48, 21.71], [1.867, 1.499, 21.521], [8.868, 6.751, 21.515], [8.865, 2.759, 23.096], [0.116, 9.163, 23.527], [9.034, 6.619, 19.275], [7.112, 3.91, 23.523], [5.362, 1.497, 21.515], [7.116, 1.47, 23.466], [10.344, 9.483, 18.131], [8.815, 1.92, 19.244], [5.365, 6.748, 21.518], [5.502, 8.581, 16.751], [5.363, 2.76, 23.097], [8.864, 4.228, 21.708], [8.87, 1.5, 21.514], [0.114, 5.345, 22.001], [1.867, 6.747, 21.518], [7.115, 0.094, 22.001], [0.181, 2.571, 19.329], [3.615, 3.913, 23.529], [5.274, 3.132, 18.014], [7.114, 5.345, 22.001], [3.615, 0.095, 22.007], [2.864, 8.444, 15.743], [0.891, 3.203, 15.851], [2.539, 5.506, 13.439], [7.096, 3.024, 19.78], [5.707, 6.107, 17.725], [1.868, 9.474, 21.709], [8.866, 8.012, 23.098], [3.314, 7.789, 18.684], [3.615, 6.72, 23.473], [0.115, 1.471, 23.473], [5.362, 4.227, 21.707], [7.143, 5.747, 19.834], [7.115, 9.161, 23.526], [6.038, 8.625, 19.287], [7.607, 9.406, 15.818], [8.522, 5.761, 17.59], [2.57, 2.478, 17.812], [9.291, 9.532, 13.634], [9.029, 3.983, 15.587], [1.399, 0.744, 15.424], [4.795, 4.881, 14.15], [0.175, 0.01, 19.861], [1.14, 6.82, 15.404], [1.735, 10.356, 17.777], [2.837, 9.316, 8.01], [7.349, 3.632, 13.366], [0.741, 3.806, 12.194], [5.097, 9.226, 14.354], [1.96, 5.165, 17.378], [8.564, 1.436, 9.738], [8.4, 5.439, 12.09], [0.135, 5.497, 19.885]]}, "structure_after_r2SCAN": {"cell_angstrom": [10.5, 10.5, 29.0], "elements": "O O O O O O O O O Si O O Si Si O Si Si Si O O O O O O O Si O O O O O Si O O O O O O O O O O Si Si Si O Si O O O Si O O O Si Si O O Si Si Si O Si O Si Si O O Si O Si Si O Hf O O Hf Hf Hf O O Hf Hf O O O O Hf O O O O Hf Hf Hf Hf Hf O O O O Hf Hf O O O Hf O Hf O O O Hf Hf O O Hf O O Hf O Hf O O O Hf Hf O O O O O O Hf O O O O O O O O O O O Sr Sr Sr O Sr O Li O O Sr O Li Sr O", "tags": "011011101101010001010010001001110010000111001101111111010001000001001111211122121221111211221111112221122222122211212222221212211111221222121111111111111111111", "positions_angstrom": [[2.528, 2.356, 8.009], [2.727, 8.405, 11.019], [9.063, 10.353, 10.835], [9.384, 2.866, 5.736], [4.188, 2.149, 10.5], [10.445, 1.412, 12.537], [9.348, 0.461, 17.437], [5.701, 1.542, 8.394], [5.235, 2.151, 12.871], [1.597, 7.541, 10.26], [9.777, 0.232, 6.006], [1.54, 6.089, 10.89], [1.121, 2.605, 8.783], [9.202, 0.332, 12.412], [4.651, 5.591, 5.467], [5.046, 5.304, 8.621], [5.757, 1.38, 6.782], [9.235, 9.0, 9.919], [10.267, 6.33, 7.822], [7.811, 0.988, 12.843], [6.161, 8.542, 8.124], [0.676, 4.146, 8.627], [3.887, 3.617, 15.294], [8.3, 8.687, 6.455], [2.06, 7.514, 8.607], [2.782, 2.344, 6.391], [3.626, 10.081, 9.229], [6.246, 7.569, 5.681], [6.214, 5.723, 7.589], [9.075, 7.419, 14.859], [0.096, 8.226, 10.316], [1.415, 5.396, 12.419], [2.756, 3.814, 5.703], [6.211, 10.37, 6.307], [6.901, 2.054, 10.592], [10.495, 1.789, 7.942], [9.468, 9.701, 8.461], [2.093, 6.323, 6.298], [4.251, 1.66, 6.168], [5.458, 8.814, 10.733], [1.122, 1.964, 10.256], [7.865, 8.062, 10.032], [6.706, 8.83, 6.627], [8.045, 3.649, 6.323], [3.931, 9.459, 10.621], [4.187, 0.458, 15.29], [3.29, 5.213, 6.285], [10.751, 9.339, 15.551], [2.538, 1.828, 12.557], [5.299, 6.576, 9.659], [4.045, 1.541, 11.972], [5.497, 4.017, 9.429], [4.085, 10.416, 11.962], [10.64, 5.921, 13.238], [1.117, 7.121, 7.336], [6.891, 2.322, 13.206], [1.428, 1.684, 5.742], [7.371, 4.934, 5.495], [9.78, 4.975, 8.588], [1.144, 2.3, 11.843], [6.162, 5.963, 5.984], [6.855, 2.518, 6.346], [9.676, 9.382, 6.89], [8.59, 4.231, 7.763], [10.389, 1.69, 6.31], [6.231, 7.944, 9.62], [3.717, 4.89, 7.815], [0.492, 8.458, 6.645], [2.538, 3.684, 16.272], [9.21, 5.291, 10.016], [5.632, 2.43, 9.759], [9.322, 9.011, 14.82], [4.056, 9.219, 23.064], [4.136, 9.293, 16.826], [8.979, 8.496, 18.096], [0.88, 7.581, 17.899], [2.307, 2.818, 22.633], [2.307, 8.067, 22.631], [2.195, 1.362, 18.862], [7.558, 6.778, 23.0], [7.143, 4.85, 15.452], [4.056, 5.403, 21.533], [5.807, 8.066, 22.632], [6.726, 2.158, 14.818], [4.105, 0.752, 19.388], [4.055, 5.532, 19.438], [8.812, 3.132, 17.193], [0.56, 0.153, 21.532], [5.815, 0.592, 17.279], [7.557, 0.492, 19.289], [0.554, 3.969, 23.057], [5.805, 9.533, 21.244], [2.331, 6.284, 18.713], [5.555, 6.97, 18.95], [5.946, 1.729, 19.028], [7.339, 4.413, 17.713], [7.456, 9.793, 17.485], [6.456, 6.995, 13.811], [0.558, 6.779, 23.0], [4.058, 1.529, 23.006], [2.307, 4.282, 21.242], [7.222, 6.803, 15.659], [5.11, 2.099, 15.955], [9.309, 9.537, 21.24], [2.309, 1.556, 21.052], [9.31, 6.808, 21.046], [9.307, 2.816, 22.626], [0.558, 9.22, 23.057], [9.444, 6.665, 18.794], [7.554, 3.967, 23.053], [5.803, 1.554, 21.046], [7.558, 1.527, 22.997], [10.788, 9.526, 17.707], [9.272, 1.987, 18.805], [5.807, 6.805, 21.048], [6.0, 8.566, 16.202], [5.805, 2.817, 22.627], [9.306, 4.286, 21.238], [9.312, 1.557, 21.044], [0.556, 5.402, 21.531], [2.309, 6.804, 21.048], [7.557, 0.151, 21.531], [0.65, 2.6, 18.849], [4.057, 3.97, 23.059], [5.666, 3.176, 17.593], [7.556, 5.402, 21.531], [4.057, 0.152, 21.537], [3.349, 8.442, 15.322], [1.251, 3.218, 15.418], [2.768, 5.605, 13.22], [7.525, 3.071, 19.334], [6.077, 6.097, 17.282], [2.31, 9.531, 21.24], [9.308, 8.069, 22.628], [3.722, 7.803, 18.208], [4.056, 6.777, 23.003], [0.557, 1.528, 23.003], [5.804, 4.284, 21.237], [7.568, 5.803, 19.362], [7.557, 9.218, 23.057], [6.32, 8.716, 18.719], [8.051, 9.772, 15.407], [8.872, 5.848, 17.1], [2.996, 2.456, 17.28], [9.545, 9.503, 13.233], [9.42, 3.945, 15.11], [1.834, 0.791, 15.055], [5.086, 4.996, 13.729], [0.647, 0.035, 19.415], [1.473, 6.944, 15.225], [2.2, 10.342, 17.345], [2.798, 9.307, 7.966], [7.47, 3.752, 12.843], [0.977, 3.846, 12.041], [5.563, 9.264, 13.907], [2.346, 5.167, 16.965], [8.371, 1.465, 9.817], [8.468, 5.906, 12.161], [0.546, 5.567, 19.416]]}, "run_times": ["melt and quench of 2 cells with the learned potential PET-MAD, 64 runs (159 atoms): 2,457 to 6,247 s each on 4 vCPUs (AMD EPYC, Intel Xeon).", "r²SCAN relaxation, 128 runs (159 atoms): 148 to 805 s each on 16 vCPUs (AMD EPYC, Intel Xeon).", "HSE06 single point, 4 runs (159 atoms): 485 to 818 s each on 16 vCPUs (AMD EPYC, Intel Xeon)."]}